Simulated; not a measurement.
{"formula": "BaRh2Cu", "space_group": "R-3m", "property": "plasma frequency and Fermi velocity", "method": {"name": "r²SCAN", "program": "The DFT code and BoltzTraP2 26.3.1", "known_error": "In our tests on 28 metals, its plasma frequencies missed the measured ones by 13% in the median and were mostly too high, most of all in the magnets Fe and FeSn, at 1.7 and 2.6 times the measured."}, "notes": ["BoltzTraP2 interpolated the bands from 638 irreducible k-points. The sums over the Fermi surface are at 300 K, without spin–orbit coupling. The plasma frequency is Drude's, unscreened. All electrons are taken to have one mean free path λ, which isn't calculated. Correlations that make electrons heavier are left out."], "structure": {"cell": {"a": 4.378, "c": 16.408}, "sites": [["Ba", "3a", 0, 0, 0], ["Rh", "6c", 0, 0, 0.1792], ["Cu", "3b", 0, 0, 0.5]], "relaxed_in": "r²SCAN", "starting_structure": "a calculated one from the Alexandria database"}, "values": {"plasma_frequency_eV": 2.73, "rms_fermi_velocity_1e5_m_per_s": 2.72, "resistivity_times_mean_free_path_1e-16_ohm_m2": 19.0, "lowest_plasma_frequency_eV": 0.71, "highest_plasma_frequency_eV": 3.31, "resistivity_times_mean_free_path_along_best_axis_1e-16_ohm_m2": 12.9, "resistivity_times_mean_free_path_along_worst_axis_1e-16_ohm_m2": 363}, "ground_state": {"method": "r²SCAN", "program": "dft", "energy_above_hull_meV_per_atom": 13, "magnetic_order": "none"}, "notes_on_the_results": {"notes": ["The plasma frequency is 3.31 eV in the ab plane and 0.71 along c, with a root mean square of 2.73. On their own k-mesh, these sums have 0.88 states per eV and atom at the Fermi level.", "The resistivity times λ is 12.9 × 10⁻¹⁶ Ω m² in the ab plane and 363 along c, with a harmonic mean of 19.0.", "The remaining notes are on the crystal's structure and ground state.", "The crystal lies 13 meV per atom above another structure of this formula, one from Alexandria in space group R3m."]}, "run_times": {"this_property": ["r²SCAN single point with band energies, 4 runs (4 atoms, 675 k-points): from 9 s (bands at 101 k-points) to 19 s (bands at 320 k-points) on 4 vCPUs (AMD EPYC), summing to 57 s.", "r²SCAN single point with band energies (4 atoms, 675 k-points, bands at 638 k-points): 5 s on 16 vCPUs (AMD EPYC).", "BoltzTraP2, band interpolation and Boltzmann transport, 3 runs (4 atoms, 3 bands): from 3 s (101 irreducible k-points) to 6 s (638 irreducible k-points) on 4 vCPUs (AMD EPYC), summing to 13 s.", "Together these used 6.0 vCPU-minutes."]}}